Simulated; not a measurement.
{"formula": "C10H13Cl2NO4", "space_group": "P-1", "property": "refractive index and optical absorption", "method": {"name": "r²SCAN+rVV10 by independent particles, moved to HSE06's gap, without excitons, local fields, phonons or spin–orbit coupling", "program": "dft", "known_error": "In our tests on three crystals of molecules or rare-gas atoms the refractive index was 6 to 9% too high, partly because their relaxed cells are denser than the measured ones."}, "notes": ["Local fields, which are strong in a molecule or a molecular ion, would lower the index most along its bonds, and can halve the birefringence, though they hardly changed a carbonate's.", "The onsets rest on HSE06's gap, which is too narrow in such crystals, and leave out excitons, which lower a real edge and so take back much of that error, or reverse it. In our two tests, that gap lay 0.3 and 0.4 eV above the measured edge of absorption.", "Coordinates of k are in the reciprocal axes of the conventional cell."], "caution": "The crystal's structure or ground state is in some doubt; see the notes after the results.", "values": {"refractive_index_at_long_wavelengths": 1.79, "electronic_permittivity": 3.21, "refractive_index_at_589_nm": 1.92, "refractive_index_at_589_nm_by_polarisation": {"at 36° from a": 1.63, "at 18° from c": 1.83, "at 25° from b": 2.24}, "birefringence_at_long_wavelengths": 0.472, "birefringence_at_589_nm": 0.603, "abbe_number": null, "onset_of_direct_absorption_at_1_per_μm_eV": 2.3, "onset_above_band_gap_eV": 0.06, "onset_of_direct_absorption_at_10_per_μm_eV": 3.32, "direct_absorption_at_589_nm_per_μm": 0, "efficiency_of_an_ideal_solar_cell_0.5_μm_thick_by_direct_absorption_percent": 11.5}, "structure": {"cell": {"a": 8.922, "b": 8.935, "c": 9.341, "alpha": 101.33, "beta": 115.95, "gamma": 109.1}, "sites": [["C", "2i", 0.0434, 0.3324, 0.3171], ["C", "2i", 0.1233, 0.6318, 0.7465], ["C", "2i", 0.2206, 0.893, 0.4438], ["C", "2i", 0.2615, 0.8792, 0.2983], ["C", "2i", 0.2404, 0.3721, 0.0191], ["C", "2i", 0.2764, 0.4919, 0.9306], ["C", "2i", 0.2766, 0.0618, 0.5582], ["C", "2i", 0.346, 0.031, 0.2819], ["C", "2i", 0.3608, 0.2052, 0.5372], ["C", "2i", 0.4001, 0.1957, 0.3952], ["H", "2i", -0.0033, 0.4419, 0.811], ["H", "2i", 0.0301, 0.2401, 0.2105], ["H", "2i", 0.049, 0.277, 0.412], ["H", "2i", 0.1127, 0.5421, 0.6407], ["H", "2i", 0.1506, 0.633, 0.9807], ["H", "2i", 0.1119, 0.2501, 0.9275], ["H", "2i", 0.1748, 0.452, 0.3788], ["H", "2i", 0.2573, 0.7488, 0.8125], ["H", "2i", 0.274, 0.4288, 0.8166], ["H", "2i", 0.2277, 0.432, 0.1241], ["H", "2i", 0.3573, 0.3429, 0.0762], ["H", "2i", 0.4113, 0.609, 1.0193], ["H", "2i", 0.4593, 0.4472, 0.5973], ["O", "2i", 0.1373, 0.7585, 0.4513], ["O", "2i", 0.2111, 0.7295, 0.2031], ["O", "2i", 0.4087, 0.3598, 0.6367], ["O", "2i", 0.4767, 0.3348, 0.3875], ["N", "2i", 0.1278, 0.5485, 0.8708], ["Cl", "2i", 0.2265, 0.0774, 0.7171], ["Cl", "2i", 0.3812, 0.0188, 0.113]], "relaxed_in": "r²SCAN+rVV10", "starting_structure": "a measured one from the Crystallography Open Database"}, "ground_state": {"method": "r²SCAN+rVV10", "program": "dft", "energy_above_hull_meV_per_atom": 259, "magnetic_order": "none"}, "notes_on_the_results": {"notes": ["Every transition is moved up by 0.79 eV, which makes the least direct gap 2.28 eV, as in HSE06. The band gap in HSE06 is 2.24 eV, and without phonons nothing is absorbed between the two.", "The transition across r²SCAN+rVV10's least direct gap, at the zone-boundary point k = (0, 0, 0.5), is weak: its Kane energy 2|p|²/m is 0.03 eV, as a mean over polarisations. The first transition at that point whose mean Kane energy is 1 eV or more lies 1.28 eV higher.", "Some polarisation reaches 1 per μm at 2.28 eV, and each has done so by 2.60 eV. But they don't all reach it at once until 5.43 eV.", "Up to 9 eV, the mean ε₂, smoothed by 0.1 eV, has 5 peaks, of which the lowest in energy and the most prominent are 0.76 at 2.6 eV, 4.4 at 3.6 eV, 3.1 at 5.5 eV and 3.3 at 6.0 eV.", "The mean index rises by 0.1506 from 656 to 486 nm, for an Abbe number of 6.1, which doesn't count, since the crystal absorbs at or near those wavelengths.", "Sunlight (AM1.5G) offers 9.9 mA/cm² above the band gap of 2.24 eV, of which a film 500 nm thick on a mirror, with no reflection at its front, absorbs 6.5. With only the radiative loss of a perfect absorber with that gap, a film's efficiency would be 11.5%.", "The remaining notes are on the crystal's structure and ground state.", "The crystal's relaxation moved far from the starting structure.", "Its volume ends 10% smaller than in the measured structure from which it began. The calculation leaves out thermal and zero-point expansion.", "In our tests on crystals of molecules, so narrow a gap in r²SCAN+rVV10 was typically 25 to 40% narrower than HSE06's, which may itself be too narrow."]}, "run_times": {"this_property": ["HSE06 single point with band energies (60 atoms, 3×3×3 k-mesh, bands at 7 k-points): 72 s on 32 vCPUs (Intel Xeon).", "r²SCAN+rVV10 single point with independent-particle optics (60 atoms, 36 k-points, 238 bands, k·p interpolation between the k-points): 73 s on 16 vCPUs (Intel Xeon).", "r²SCAN+rVV10 single point with independent-particle optics (60 atoms, 36 k-points, 1 k-point for the optics, 72 empty bands): 21 s on 16 vCPUs (AMD EPYC).", "Together these used 63 vCPU-minutes."]}}